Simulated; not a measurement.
{"reaction": "GeH3Me → GeH2 + CH4", "what": "Reductive elimination of H–Me from methylgermane, in the gas", "ligands": {"Me": "methyl"}, "about": "Each species is calculated as one uncharged molecule in vacuum, in its lowest form found, whatever its form in a real solid, liquid or vapour. Molecules are chosen to fill series, and some have never been made.", "series": ["Reductive elimination of H–Me from MH3Me, in the gas", "Reductive elimination of H–X from GeH3X, in the gas"], "method": {"program": "The DFT code, in Gaussian basis sets, with all electrons and scalar relativity (X2C).", "structures": "Shapes, conformers and spins were searched with the learned potential OrbMol-v2. The lowest few of each spin were then relaxed in PBE0-D3(BJ), which also gave the harmonic vibrations. That used x2c-TZVPPall on C and H, and the energies' basis on other atoms.", "energies": "Single points on those structures, each with a search for lower electronic states, in x2c-TZVPPall (quadruple zeta from K on) with added diffuse functions, and with no counterpoise correction. Open shells are unrestricted, and so is a singlet where that lowers it. Each species has the spin that is lowest in ωB97M-V, which is the main method. ωB97M(2) is a double hybrid.", "CCSD(T)": "On restricted Hartree–Fock orbitals, in x2c-TZVPPall, plus MP2's change on going to x2c-QZVPPall with added diffuse functions. Hf to Hg instead have cc-pwCVTZ-PP and cc-pwCVQZ-PP, with core potentials. The valence is correlated, with any shells just under it, and the rest is frozen. It isn't extrapolated to a complete basis.", "thermal_terms": "An ideal gas at 1 bar, of rigid rotors with PBE0-D3(BJ)'s unscaled harmonic vibrations. The entropy of modes under about 100 cm⁻¹ is damped by Grimme's formula. Only one conformer counts, so entropies and free energies of floppy molecules are rough. All the methods share these terms, and the spin–orbit shift.", "charges_and_bond_orders": "Intrinsic charges and spin populations come from the DFT code's own form of intrinsic atomic orbitals, and bond orders are Wiberg–Mayer indices in similar orbitals.", "spin_orbit_coupling": "Only degenerate radicals' first-order lowering is counted, from their PBE0 orbitals, or for a free atom from the DFT code's built-in PBE atom."}, "check_against_measurements": "This reaction counts as unchecked, as the check had too few cases like it. On 16 measured enthalpies of reductive elimination (of H2, CH4, SiH4 or a halogen, mostly from groups 13 and 14), ωB97M-V is off by a mean of 11 kJ/mol (3.7%), and passes the marks that were set beforehand.", "check_of_the_search": "Of 139 random reactions that were searched again, with 2.5 times the effort and other random starts, 0 of 263 species and 2 of 32 saddles came out over 4 kJ/mol lower. The largest fall in a barrier was 41 kJ/mol (13%). The reaction enthalpies moved by a mean of 0.1 kJ/mol (0.04%). That leaves out 1 whose repeat hadn't ended.", "products_less_reactants": {"enthalpy_at_298_K_kJ_per_mol": {"ωB97M-V": 124.4, "PBE0-D3(BJ)": 139.1, "r²SCAN-D4": 144.2, "ωB97M(2)": 135.2, "CCSD(T)": 131.0}, "agreement": "The 5 values agree on its sign. They span 20 kJ/mol, or 16% of ωB97M-V's.", "its_parts_kJ_per_mol": {"ωB97M-V electronic energy": 128.7, "spin–orbit shift": 0.0, "PBE0-D3(BJ) zero-point energy": -10.4, "heating to 298 K": 6.1}, "PBE0-D3(BJ)_entropy_at_298_K_J_per_mol_K": 138, "ωB97M-V_Gibbs_energy_at_1_bar_kJ_per_mol": {"298 K": 83, "500 K": 56, "700 K": 29}, "D3(BJ)_dispersion's_part_of_PBE0's_value_kJ_per_mol": 4.8}, "barrier": {"path": "One step, in the reactant's spin, in which a hydrogen moves from the centre to the ligand, which leaves. No other mechanism was searched, and one may be faster.", "search": "It's the lowest found in 16 tries with the learned potential OrbMol-v2, refined in PBE0-D3(BJ). It was followed downhill to both sides in PBE0-D3(BJ) too.", "check_against_measurements": "A check on 9 measured activation energies (of β-hydride elimination from alkyls of B, Al and Ga, and of the decay of SiH4, Si2H6 and GeH4) missed its marks, as only 5 gave a saddle in PBE0. With ωB97M-V added for such saddles, 9 of the same cases give one, and ωB97M-V is off by a mean of 10 kJ/mol (6.3%), and most on Si2H6, whose saddle lies under its products. Its changes between like molecules are 83% off, and too few are clear for a verdict.", "from_the_separate_reactants_to_the_saddle_without_tunnelling": {"enthalpy_at_298_K_kJ_per_mol": {"ωB97M-V": 255.2, "PBE0-D3(BJ)": 243.6, "r²SCAN-D4": 233.9, "ωB97M(2)": 260.8, "CCSD(T)": 248.3}, "agreement": "The 5 values agree on its sign. They span 27 kJ/mol, or 11% of ωB97M-V's.", "its_parts_kJ_per_mol": {"ωB97M-V electronic energy": 262.2, "spin–orbit shift": 0.0, "PBE0-D3(BJ) zero-point energy": -7.4, "heating to 298 K": 0.5}, "PBE0-D3(BJ)_entropy_at_298_K_J_per_mol_K": 15, "ωB97M-V_Gibbs_energy_at_1_bar_kJ_per_mol": {"298 K": 251, "500 K": 248, "700 K": 246}, "D3(BJ)_dispersion's_part_of_PBE0's_value_kJ_per_mol": -0.4}, "saddle_in_PBE0-D3(BJ)": {"imaginary_wavenumber_cm⁻¹": 1206, "breaking": [{"bond": "Ge–H", "length_Å": 1.54, "order": 0.74}, {"bond": "Ge–C", "length_Å": 2.308, "order": 0.8}], "forming": [{"bond": "C–H", "length_Å": 1.632, "order": 0.22}], "moving_hydrogen's_intrinsic_charge_e": 0.09, "centre's_intrinsic_charge_e": 0.14, "atoms_Å": "Ge 0.000 0.000 0.000; H -1.520 -0.088 -0.176; H 0.333 -0.021 1.496; H 0.615 1.210 -0.728; C -0.228 2.291 0.157; H -0.949 2.312 0.967; H 0.696 2.783 0.451; H -0.646 2.727 -0.746"}}, "rates": {"method": "Transition-state theory for this one path, with no tunnelling or recrossing. It's capped where the step or its reverse would outrun the collisions of hard spheres 5 Å across. It's the forward rate alone, in the high-pressure limit, so a small molecule at a reactor's pressure can be far slower, and a surface far faster. The rates aren't checked against measurements, and an error of 10 kJ/mol changes one 8-fold at 300 °C. The methods share their entropies, whose error can be tenfold too, and isn't in the spread.", "200 °C": {"log10_of_the_rate_per_s": {"ωB97M-V": -14.4, "PBE0-D3(BJ)": -13.1, "r²SCAN-D4": -12.1, "ωB97M(2)": -15.0, "CCSD(T)": -13.7}, "spread_across_methods_in_powers_of_ten": 3.0, "in_ωB97M-V": {"set_by": "the saddle", "ΔH_kJ_per_mol": 255, "log10_of_the_prefactor_of_exp(−ΔH/RT)_per_s": 13.7}}, "300 °C": {"log10_of_the_rate_per_s": {"ωB97M-V": -9.4, "PBE0-D3(BJ)": -8.4, "r²SCAN-D4": -7.5, "ωB97M(2)": -9.9, "CCSD(T)": -8.8}, "spread_across_methods_in_powers_of_ten": 2.5, "in_ωB97M-V": {"set_by": "the saddle", "ΔH_kJ_per_mol": 255, "log10_of_the_prefactor_of_exp(−ΔH/RT)_per_s": 13.8}}, "400 °C": {"log10_of_the_rate_per_s": {"ωB97M-V": -5.9, "PBE0-D3(BJ)": -5.0, "r²SCAN-D4": -4.3, "ωB97M(2)": -6.4, "CCSD(T)": -5.4}, "spread_across_methods_in_powers_of_ten": 2.1, "in_ωB97M-V": {"set_by": "the saddle", "ΔH_kJ_per_mol": 254, "log10_of_the_prefactor_of_exp(−ΔH/RT)_per_s": 13.8}}}, "species": [{"species": "GeH3Me", "name": "methylgermane", "formula": "CH6Ge", "spin": "singlet", "starts_relaxed": {"by the learned potential": 16, "by DFT, until clearly higher": 3}, "in_PBE0-D3(BJ)": {"bonds_to_the_centre": [{"ligand": "H", "count": 3, "distances_Å": {"Ge–H": 1.53}, "bond_order": 0.96, "relaxed_force_constant_N_per_m": 266, "ligand's_intrinsic_charge_e": -0.1}, {"ligand": "Me", "count": 1, "distances_Å": {"Ge–C": 1.946}, "bond_order": 0.96, "relaxed_force_constant_N_per_m": 263, "ligand's_intrinsic_charge_e": -0.22}], "angles_degrees": {"C–Ge–H": [110], "H–Ge–H": [108]}, "centre's_charge_e": {"intrinsic": 0.51, "Bader": 1.43}, "dipole_moment_D": 0.72, "highest_filled_level_eV": -8.91, "orbital_gap_eV": 8.7, "zero_point_energy_kJ_per_mol": 156.2, "entropy_at_298_K_J_per_mol_K": 269, "strongest_harmonic_infrared_bands_[cm⁻¹,km/mol]": [[495, 26], [608, 21], [848, 277], [2141, 373], [3159, 12]], "atoms_Å": "Ge 0.000 0.000 0.000; H -1.310 -0.688 -0.392; H 0.526 -0.652 1.280; H 1.021 -0.229 -1.116; C -0.288 1.905 0.275; H -1.018 2.064 1.069; H 0.646 2.390 0.556; H -0.660 2.365 -0.640"}}, {"species": "GeH2", "name": "germylene", "formula": "H2Ge", "spin": "singlet", "spins_tried": ["singlet", "triplet"], "starts_relaxed": {"by the learned potential": 18, "by DFT, until clearly higher": 6}, "in_PBE0-D3(BJ)": {"bonds_to_the_centre": [{"ligand": "H", "count": 2, "distances_Å": {"Ge–H": 1.589}, "bond_order": 0.99, "relaxed_force_constant_N_per_m": 214, "ligand's_intrinsic_charge_e": -0.1}], "angles_degrees": {"H–Ge–H": [91]}, "centre's_charge_e": {"intrinsic": 0.2, "Bader": 0.81}, "dipole_moment_D": 0.24, "highest_filled_level_eV": -6.96, "orbital_gap_eV": 3.93, "zero_point_energy_kJ_per_mol": 28.4, "entropy_at_298_K_J_per_mol_K": 220, "strongest_harmonic_infrared_bands_[cm⁻¹,km/mol]": [[932, 56], [1906, 318], [1917, 357]], "atoms_Å": "Ge 0.000 0.000 0.000; H 1.074 0.072 -1.170; H 0.936 -0.985 0.825"}}, {"species": "CH4", "name": "methane", "formula": "CH4", "smiles": "C", "spin": "singlet"}], "run_times": ["search over shapes, conformers and spins, with the learned potential OrbMol-v2, 3 runs (3 to 8 atoms): 16 to 23 s each on 4 vCPUs (AMD EPYC).", "PBE0-D3(BJ) relaxations and vibrations, in the DFT code, 3 runs (3 to 8 atoms): 7 to 161 s each on 4 vCPUs (AMD EPYC).", "single points in four functionals, with PBE0's charges and bond orders, in the DFT code, 4 runs (3 to 8 atoms): 13 to 52 s each on 4 vCPUs (AMD EPYC).", "CCSD(T) in a triple-zeta basis, and MP2 in a quadruple-zeta one, in the DFT code, 2 runs (8 atoms): 14 to 15 s each on 8 vCPUs (AMD EPYC).", "CCSD(T) in a triple-zeta basis, and MP2 in a quadruple-zeta one, in the DFT code, 2 runs (3 to 5 atoms): 5 s each on 4 vCPUs (AMD EPYC).", "search for the saddle point, with the learned potential OrbMol-v2 (8 atoms): 58 s on 4 vCPUs (AMD EPYC).", "PBE0-D3(BJ) saddle search and vibrations, in the DFT code (8 atoms): 126 s on 4 vCPUs (AMD EPYC)."]}